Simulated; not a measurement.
{"formula": "CaCl2·2H2O", "space_group": "Pbcn", "property": "dielectric response", "method": {"name": "r²SCAN perturbation theory for the field, and r²SCAN+rVV10 finite displacements for the vibrations, at 0 K", "program": "dft"}, "notes": ["Harmonic stretches of bonds to H lie several per cent above the real ones.", "Any group that turns in the real crystal, and would add to the static permittivity, is held here in one orientation.", "The indices and the reflectance, at normal incidence, hold well below the gap and above the vibrations, and the polarisability is by Clausius and Mossotti's relation. A single permittivity is a mean over directions, and the single index and the reflectance follow from the mean electronic permittivity. The principal indices are listed lowest first, and the birefringence is their spread.", "Tensors have x along a and y in the plane of a and b, and a Born tensor is that of the atom at its site's listed position, with a row for each direction of the field. An element's sites are numbered in the structure's order.", "The listed frequencies are harmonic, at Γ and transverse, with each degenerate set given once. Stability away from Γ wasn't calculated.", "The remaining notes are on the crystal's structure and ground state.", "A real form can lie above another if it is made at high pressure or temperature. DFT can also misrank two forms, as r²SCAN puts rutile above anatase, and hcp Co above bcc.", "The gap in r²SCAN+rVV10 is typically 20 to 30% too narrow, by our tests."], "caution": "Some of these results are doubtful; see the notes after them.", "structure": {"cell": {"a": 5.85, "b": 7.326, "c": 11.83}, "sites": [["Ca", "4c", 0, 0.2389, 0.25], ["O", "8d", 0.2258, 0.2809, 0.611], ["H", "8d", 0.0795, 0.2172, 0.6123], ["H", "8d", 0.2695, 0.1508, 0.0405], ["Cl", "8d", 0.218, 0.0337, 0.8693]], "relaxed_in": "r²SCAN+rVV10", "starting_structure": "a measured one from the Crystallography Open Database"}, "values": {"static_permittivity": 5.93, "electronic_permittivity": 2.48, "ionic_permittivity": 3.45, "refractive_index": 1.57, "principal_refractive_indices": [1.57, 1.574, 1.577], "birefringence": 0.007, "reflectance_below_the_gap": 0.05, "electronic_polarisability_Å3_per_formula_unit": 9.98, "static_permittivity_tensor": [[5.15, 0, 0], [0, 7.07, 0], [0, 0, 5.56]], "electronic_permittivity_tensor": [[2.46, 0, 0], [0, 2.49, 0], [0, 0, 2.48]], "born_charges_e": [{"site": "Ca", "mean": 2.31, "tensor": [[2.37, 0, 0.15], [0, 2.31, 0], [0.09, 0, 2.24]]}, {"site": "O", "mean": -1.14, "tensor": [[-1.2, -0.19, -0.02], [-0.21, -1.0, 0.09], [-0.02, 0.18, -1.23]]}, {"site": "H1", "mean": 0.57, "tensor": [[0.8, 0.33, -0.13], [0.31, 0.61, -0.02], [-0.13, -0.03, 0.29]]}, {"site": "H2", "mean": 0.57, "tensor": [[0.31, 0.03, 0.14], [0.03, 0.47, 0.19], [0.15, 0.27, 0.92]]}, {"site": "Cl", "mean": -1.14, "tensor": [[-1.09, -0.18, 0.03], [-0.21, -1.24, -0.12], [0.01, -0.14, -1.11]]}], "infrared_active_frequencies_cm-1": [73, 85, 85, 89, 101, 110, 113, 128, 149, 164, 168, 179, 197, 199, 228, 236, 244, 330, 382, 393, 420, 454, 485, 501, 501, 505, 533, 552, 561, 1618, 1633, 1640, 3527, 3528, 3538, 3582, 3609, 3643], "permittivity_that_each_adds": [0.12, 0.67, 0.1, 0.05, 0.0, 0.18, 0.06, 0.08, 0.03, 0.24, 0.01, 0.04, 0.0, 0.25, 0.46, 0.25, 0.22, 0.0, 0.04, 0.05, 0.01, 0.11, 0.22, 0.0, 0.06, 0.08, 0.02, 0.0, 0.04, 0.0, 0.0, 0.0, 0.0, 0.0, 0.01, 0.0, 0.02, 0.01], "other_optical_frequencies_cm-1": [26, 50, 65, 73, 74, 82, 87, 89, 90, 95, 104, 107, 107, 119, 121, 123, 128, 136, 143, 160, 182, 182, 184, 195, 200, 208, 210, 216, 222, 223, 244, 261, 327, 329, 329, 380, 397, 426, 426, 428, 441, 446, 502, 504, 514, 517, 519, 570, 573, 573, 575, 598, 1619, 1623, 1624, 1637, 1642, 3524, 3527, 3531, 3537, 3543, 3581, 3582, 3584, 3605, 3610], "highest_polar_longitudinal_frequency_cm-1": 3660}, "ground_state": {"method": "r²SCAN+rVV10", "program": "dft", "energy_above_hull_meV_per_atom": 18, "magnetic_order": "none"}, "notes_on_the_results": {"notes": ["Light that passes straight through the layers has indices of 1.570 and 1.577, which differ by 0.007.", "For a field straight across the layers the static permittivity is 5.56. Of the 3.45 that the ions add to the mean permittivity, 0.67 comes from the vibration at 85 cm⁻¹ (kinetic energy 43% O, 32% Cl and 23% Ca) and 0.46 from that at 228 cm⁻¹ (56% Cl and 35% Ca). The lowest vibration that adds 0.1 or more is at 73 cm⁻¹ (52% Cl and 43% O), and adds 0.12. The polar vibrations' mean frequency, weighted by what each adds and taken over inverse squares, is 132 cm⁻¹.", "The lowest optical vibration's kinetic energy is 46% Cl, 28% Ca and 23% O, and the highest one's 93% H.", "The lowest vibration at Γ, at 26 cm⁻¹, is too near zero to tell whether the crystal would distort.", "The structure's symmetry forbids piezoelectricity.", "The remaining notes are on the crystal's structure and ground state.", "The crystal lies 18 meV per atom above another structure of this formula, one built by analogy with a form of SrO₂H₄Cl₂, in space group C2/c."], "on_the_method": {"known_error": "In our tests against measurements, in r²SCAN, electronic permittivities of main-group and closed-shell compounds were typically 4% too high (65 crystals), and static ones under 20 were 4% off (85, mostly measured at room temperature), but no tested crystal was molecular or hydrogen-bonded."}}, "run_times": {"this_property": ["r²SCAN+rVV10 finite-difference Γ-point phonons with their ground state (36 atoms, 16 k-points): 2.4 min on 16 vCPUs (AMD EPYC).", "r²SCAN DFPT permittivity and Born charges with their ground state (36 atoms, 16 k-points, further k-points of its own for the field's response): 14 s on 16 vCPUs (AMD EPYC).", "Together these used 42 vCPU-minutes."]}}